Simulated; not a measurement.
{"formula": "HfAl4C4", "space_group": "P-3m1", "property": "surface energy and work function", "of": {"face": "(1 0 -1 0)", "termination": "HfAl2C2, with Al4C4 at 0.96 Å beneath it as cut"}, "method": {"name": "r²SCAN on a slab", "program": "dft", "known_error": "In our r²SCAN tests, work functions were 0.2 eV too low on average and up to 0.7 (37 faces of 16 crystals), and five elements' mean surface energies within 21% of measurement; compounds' are untested."}, "notes": ["The surface stress is rough: in our test on one face of a metal, it went from 0.8 to 1.9 N/m with the mesh and the thickness.", "The cut breaks 11.0 Al–C (1.95 to 2.16 Å), 8.2 Hf–C (2.34 to 2.36 Å), 8.2 Hf–Hf (3.29 to 3.33 Å), 2.7 Al–Al (2.65 Å) and 2.7 Hf–Al (2.98 Å) bonds per nm², for the two new faces together.", "The slab is bare and stoichiometric. A learned potential (PET-OMat) chose its cut and starting positions, from which r²SCAN relaxed it. A reconstruction may have been missed, and no other thickness was tried.", "The values leave out spin–orbit coupling."], "values": {"surface_energy_J_per_m2": 2.56, "work_function_eV": 4.24, "tensile_surface_stress_averaged_over_directions_N_per_m": -0.6, "outer_atoms_move_out_from_slab_middle_A": {"Hf": -0.3, "Al": {"least": -0.23, "greatest": 0.04}, "C": {"least": -0.27, "greatest": 0.07}}}, "structure": {"cell": {"a": 3.326, "c": 21.925}, "sites": [["Hf", "2d", "1/3", "2/3", 0.0608], ["Al", "2c", 0, 0, 0.165], ["Al", "2c", 0, 0, 0.3514], ["Al", "2d", "1/3", "2/3", 0.5454], ["Al", "2d", "1/3", "2/3", 0.7321], ["C", "1a", 0, 0, 0], ["C", "1b", 0, 0, 0.5], ["C", "2c", 0, 0, 0.2531], ["C", "2d", "1/3", "2/3", 0.6328], ["C", "2d", "1/3", "2/3", 0.8768]], "relaxed_in": "r²SCAN", "starting_structure": "a calculated one from the Materials Cloud three-dimensional crystals database, as copied in the data set Massive Atomic Diversity", "slab": {"atoms": 72, "thickness_A": 11.5, "surface_cell": {"a": 3.33, "b": 21.92, "gamma": 90.0}}}, "ground_state": {"method": "r²SCAN", "program": "dft", "energy_above_hull_meV_per_atom": 12, "magnetic_order": "none"}, "run_times": {"this_property": ["The learned potential PET-OMat, first guess at the structure, which DFT may not use (18 atoms): 9 s on 4 vCPUs (AMD EPYC).", "The learned potential PET-OMat, screening and relaxations of candidate slabs, 4 runs: from 35 s (at most 112 atoms, 1 face) to 1.9 min (at most 112 atoms, 9 faces) on 16 vCPUs (Intel Xeon), summing to 4.9 min.", "r²SCAN relaxation in a fixed cell, 3 runs (cell with vacuum): from 26 s (18 atoms, 121 k-points, 6 steps) to 30 min (72 atoms, 22 k-points, 6 steps) on 16 vCPUs, summing to 36 min.", "r²SCAN single point, 6 runs: from 20 s (18 atoms, 867 k-points) to 7.8 min (72 atoms, 51 k-points, cell with vacuum) on 16 vCPUs, summing to 13 min.", "Together these used 14 vCPU-hours.", "These runs were for 3 cuts of its faces together."]}}